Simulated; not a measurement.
{"formula": "Ba2SnBi3", "space_group": "Pnma", "property": "relaxed structure and formation energy", "method": {"name": "r²SCAN+rVV10", "program": "dft"}, "notes": ["The values with spin–orbit coupling rest on a further run, with no atom moved. All the others leave it out.", "The hull is built from a list of measured and predicted phases of these elements, in the same method. Most of those were relaxed by a learned potential and then loosely by DFT, which in a few left the potential's cell as it was.", "Without spin–orbit coupling, which lowers free atoms of Tl, Pb, Bi and Po, the cohesive energy is too high.", "The states at the Fermi level are averaged over about 0.1 eV.", "A label such as Ba1 counts that element's sites, in the structure's order.", "The formation energy is relative to bcc Ba, grey Sn and rhombohedral Bi.", "Our list of phases has no other structure of this formula, so none was compared."], "values": {"formation_energy_eV_per_atom": -0.751, "energy_above_hull_meV_per_atom": 43, "cohesive_energy_eV_per_atom": 3.34, "band_gap_eV": 0.0, "states_at_fermi_level_per_eV_per_atom": 0.32, "unenhanced_sommerfeld_coefficient_mJ_per_K2_per_mol_of_atoms": 0.77, "density_g_per_cm3": 7.64, "volume_Å3_per_atom": 36.97, "magnetic_order": "none", "formation_energy_with_spin_orbit_eV_per_atom": -0.75, "band_gap_with_spin_orbit_eV": 0.0, "states_at_fermi_level_with_spin_orbit_per_eV_per_atom": 0.4, "dimensions_of_bonding": 3, "is_polar": false, "nearest_neighbours_Å": {"Sn–Bi": 3.0, "Bi–Bi": 3.18, "Ba–Bi": 3.58}, "neighbours": {"Ba1": "9 Bi (7 at 3.62 to 3.69 and 2 at 4.29 Å) and 2 Ba at 4.20 Å", "Ba2": "7 Bi at 3.58 to 3.82 Å and 3 Sn at 3.73 Å [1 more Bi at 4.17 Å]", "Sn": "4 Bi (1 at 3.00, 2 at 3.02 and 1 at 3.20 Å) and 3 Ba at 3.73 Å [2 more Ba at 4.31 Å]", "Bi1": "4 Bi (1 at 3.18, 1 at 3.64 and 2 at 3.90 Å), 6 Ba (2 at 3.58, 2 at 3.69 and 2 at 4.29 Å) and 1 Sn at 3.81 Å [1 more Ba at 5.10 Å]", "Bi2": "1 Sn at 3.00 Å, 2 Bi at 3.18 and 3.64 Å and 6 Ba (2 at 3.63, 2 at 3.69 and 2 at 3.80 Å)", "Bi3": "3 Sn (2 at 3.02 and 1 at 3.20 Å) and 4 Ba (1 at 3.62, 1 at 3.68 and 2 at 3.82 Å) [1 more Ba at 4.17 Å]"}, "shortest_distances_of_other_pairs_Å": {"Sn–Sn": 3.89}, "lowest_mixture_of_other_formulas": [{"formula": "BaBi2", "space_group": "P2_1/m", "share_of_atoms": 0.75, "formation_energy_eV_per_atom": -0.817, "structure_is_by_analogy": true}, {"formula": "BaSn2", "space_group": "P-3m1", "share_of_atoms": 0.25, "formation_energy_eV_per_atom": -0.726, "structure_is_from": "the Materials Project"}], "energy_above_that_mixture_meV_per_atom": 43}, "structure": {"cell": {"a": 7.761, "b": 5.216, "c": 21.917}, "sites": [["Ba", "4c", 0.1752, 0.25, 0.2134], ["Ba", "4c", 0.192, 0.25, 0.4249], ["Sn", "4c", 0.4658, 0.25, 0.5648], ["Bi", "4c", 0.0391, 0.25, 0.651], ["Bi", "4c", 0.1418, 0.25, 0.8131], ["Bi", "4c", 0.2241, 0.25, 0.0489]], "relaxed_in": "r²SCAN+rVV10", "before_relaxation": {"source": "a calculated one from the Alexandria database", "space_group": "Pnma", "cell": {"a": 7.947, "b": 5.278, "c": 21.89}, "sites": [["Ba", "4c", 0.1648, 0.25, 0.2133], ["Ba", "4c", 0.1916, 0.25, 0.4251], ["Sn", "4c", 0.4669, 0.25, 0.5658], ["Bi", "4c", 0.0493, 0.25, 0.6495], ["Bi", "4c", 0.1505, 0.25, 0.8106], ["Bi", "4c", 0.2262, 0.25, 0.0504]]}}, "notes_on_the_results": {"notes": ["DFT reaches this structure both by itself and after a learned potential has taken the relaxation's first steps. No distortion of lower symmetry was looked for, except any that an order of spins or orbitals brings, so the crystal may be unstable against one.", "The relaxed crystal is itself among the listed phases, one from Alexandria.", "No moments survive from a start with parallel spins."], "on_the_method": {"known_error": "On compounds with a large volume per atom in our tests, it missed measured formation enthalpies by 0.06 eV per atom and volumes by 1.7% on average. Its competing phases and elements may have used any of our builds. Put on one zero, their energies agreed within 0.13 meV per atom in nine of ten, but about one magnetic run in fifty ended in another state."}}, "run_times": {"relaxation_and_ground_state": ["The learned potential PET-MAD, first guess at the structure, which DFT may not use (24 atoms): 17 s on 4 vCPUs (AMD EPYC).", "r²SCAN+rVV10 single point, 4 runs (24 atoms): from 18 s (40 k-points, light settings) to 84 s (40 k-points, spin-polarised, light settings) on 16 vCPUs (Intel Xeon), summing to 2.5 min.", "r²SCAN+rVV10 relaxation, 3 runs (24 atoms): from 46 s (16 k-points, 8 steps) to 1.9 min (112 k-points, 7 steps) on 16 vCPUs (Intel Xeon), summing to 4.0 min.", "r²SCAN+rVV10 single point with band energies (24 atoms, 48 k-points, bands at 81 k-points): 32 s on 16 vCPUs (AMD EPYC).", "r²SCAN+rVV10 single point with density of states (24 atoms, 24 k-points, 192-point k-mesh for the density of states): 21 s on 16 vCPUs (AMD EPYC).", "r²SCAN+rVV10+SOC single point with density of states (24 atoms, 24 k-points, 192-point k-mesh for the density of states): 1.9 min on 16 vCPUs (Intel Xeon).", "Together these used 2.5 vCPU-hours."]}}